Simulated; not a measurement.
{"fragment": "C6H6", "formula": "C6H6", "abbreviations": {"C6H6": "benzene, C6H6"}, "face": "C54-TiSi₂(111)", "about": "Part of a network of reactions for the thermal atomic layer deposition of TiSi2 on itself. The slab was cut from the crystal at rev-vdW-DF2's lattice (a = 4.805, b = 8.267, c = 8.541 Å), and is 6.9 Å thick, with its lowest 42% of atoms held and Si outermost. In rev-vdW-DF2 it had the lowest surface energy of 26 endings of 9 low-index faces that aren't polar, each in its smallest cell, at chemical potentials midway between those of the film's equilibria with its two neighbouring solids. In rev-vdW-DF2's tests of this slab with Cl, CO and an adatom, a finer k-mesh than the energies' moved an energy of adsorption by up to 0.01 eV (1.1%), a wider cell (where the site was the same) by 0.006 eV (0.5%), and more held layers by 0.04 eV (3.5%), where the percentages are of those energies' mean size. The film is taken to be this form of the crystal, though it may grow in another, or be amorphous.", "method": "Plane-wave PAW DFT. rev-vdW-DF2 made the structures and vibrations, from starts that learned potentials proposed, and r²SCAN+rVV10, optB88-vdW and RPBE are single points on those structures. optB88-vdW is close kin to rev-vdW-DF2, so their agreement shows little, and RPBE has no dispersion, so it binds large fragments too weakly. A star marks what is adsorbed. Each fragment is alone in its cell on a clean face, where a film that grows is crowded and rough. Energies are electronic, with no zero-point energy unless they say so. The slab is Ti24Si48, with its lowest 30 atoms held, in a cell of 1.36 nm² by 22.5 Å, with a dipole correction. Its k-mesh is 2×2 shifted for structures and 3×3 for energies, which are extrapolated from a Gaussian smearing of 0.2 eV. Each energy had a search for lower electronic states. rev-vdW-DF2's also tested for a magnet, and the other methods have spin only where it found one. Free molecules and solids were relaxed in rev-vdW-DF2 too, in cells and meshes of their own, and each method has one cutoff for them and the slab. Atoms count as bonded within 1.22 times the sum of their covalent radii plus 0.1 Å, and hollows of different stacking aren't told apart. Wavenumbers are with the slab held still, so by the reduced mass the stretch of a bond to one of its atoms is too low, by up to about half where that atom is much the lighter.", "search": "The learned potential PET-MAD relaxed 112 starts, which were made by docking it at random sites. It then tried 96 changes to the lowest. Another learned potential relaxed 144 more starts. DFT relaxed 5 of the proposed structures.", "known_errors": ["Against 9 binding energies of H, O and small molecules on Ru, Rh and Ir, derived from measurements, the mean absolute error was 0.33 eV (29% of the mean size) in rev-vdW-DF2, 0.49 (43%) in r²SCAN+rVV10, 0.33 (29%) in optB88-vdW and 0.29 (25%) in RPBE. In rev-vdW-DF2, all of them were too strong. RPBE's error is mostly that of NH₃ and two alkanes, which it binds too weakly or not at all. In rev-vdW-DF2, 7 differences between them of over 0.2 eV (0.61 on average) were 25% off, and 100% had the right sign. So rev-vdW-DF2 missed our pass mark (0.2 eV and 25%, with differences under 50% off and 85% right in sign). Trends between faces are barely tested. No measured case had a halogen, a precursor or a large ligand, or was on Mo or a compound.", "A random 75 early fragments were searched again, about three times as hard and from another seed. In rev-vdW-DF2 that found a state over 0.1 eV lower (3% of a mean formation energy) in 6 of them, by at most 0.8 eV. The larger ones among them had had about 50 to 65 starts on PET-MAD, where later ones have 112."], "first_starts_that_became_something_else_on_PET-MAD": {"cyclo[CCHCHCHCHCH]* + H*": 1}, "adsorption_energy_eV": {"reaction": "C6H6(g) → C6H6*", "rev-vdW-DF2": -0.48, "r²SCAN+rVV10": -0.49, "optB88-vdW": -0.57, "RPBE": 0.22, "range": "0.79 eV, 180% of their mean size (0.09 eV without RPBE)", "signs": "differ, but only by RPBE's"}, "formation_energy_eV": {"reaction": "6 CH4(g) → C6H6* + 9 H2(g)", "rev-vdW-DF2": 5.89, "r²SCAN+rVV10": 6.78, "optB88-vdW": 5.71, "RPBE": 7.22, "range": "1.51 eV, 24% of their mean size (1.07 eV without RPBE)", "signs": "agree"}, "desorption": {"about": "Whole, by detailed balance with an ideal gas, assuming that every collision sticks with no barrier, on 15 sites a nm². It may react sooner. The adsorbate's atoms vibrate harmonically on a rigid slab, with imaginary modes and those under 50 cm⁻¹ raised to that, which understates the entropy of what is loosely bound.", "°C": [200, 300, 400], "rev-vdW-DF2_zero_point_change_on_adsorbing_eV": 0.02, "free_energy_of_adsorption_at_10_Pa_eV": {"rev-vdW-DF2": [0.63, 0.84, 1.05], "r²SCAN+rVV10": [0.61, 0.83, 1.04], "optB88-vdW": [0.53, 0.75, 0.96]}, "log10_rate_constant_per_s": {"rev-vdW-DF2": [10.6, 11.3, 11.8], "r²SCAN+rVV10": [10.5, 11.2, 11.7], "optB88-vdW": [9.6, 10.5, 11.1], "range": [1.0, 0.8, 0.7]}, "unbound_at_this_structure_or_too_weakly_bound_for_a_rate_in": ["RPBE"]}, "in_rev-vdW-DF2": {"bonded": "no bond to the slab", "bonds_to_the_slab_Å": "none, and the nearest contact is 3.11 Å", "own_bonds_Å": {"C1–C3": 1.4, "C3–C5": 1.4, "C5–C7": 1.4, "C7–C9": 1.4, "C1–C11": 1.4, "C9–C11": 1.4}, "bader_charge_e": 0.02, "bader_charges_e": {"C1": -0.04, "C3": -0.02, "C5": -0.03, "C7": -0.02, "C9": -0.02, "C11": -0.02}, "work_function_eV": {"clean": 4.68, "with_it": 4.42}, "largest_move_of_a_slab_atom_Å": 0.03, "wavenumbers_cm-1": "14 30 36 69 83 90 386 390 599 600 673 693 834 841 953 954 981 987 998 1030 1034 1145 1162 1163 1339 1340 1465 1467 1577 1580 3067 3075 3077 3089 3090 3098", "structure_Å": "C1 0.00 0.00 3.09; H2 0.95 0.53 3.19; C3 -0.01 -1.40 3.03; H4 0.92 -1.96 3.07; C5 -1.23 -2.08 2.91; H6 -1.24 -3.17 2.86; C7 -2.43 -1.36 2.85; H8 -3.37 -1.89 2.74; C9 -2.41 0.03 2.91; H10 -3.35 0.59 2.85; C11 -1.20 0.72 3.03; H12 -1.19 1.81 3.07"}, "run_times": ["a search for a fragment's poses with the learned potential PET-MAD (84 atoms): 768 s on 16 vCPUs (AMD EPYC).", "relaxations with a learned potential, and not DFT (84 atoms): 21 s on one shared H100.", "rev-vdW-DF2 relaxation of a slab, 6 runs (72 to 84 atoms): 25 to 440 s each on 16 vCPUs (AMD EPYC, Intel Xeon).", "rev-vdW-DF2 single point on a slab, with a search for lower electronic states, 3 runs (72 to 84 atoms): 15 to 234 s each on 16 vCPUs (AMD EPYC).", "r²SCAN+rVV10 single point on a slab, with a search for lower electronic states, 2 runs (72 to 84 atoms): 68 to 87 s each on 16 vCPUs (AMD EPYC).", "optB88-vdW single point on a slab, with a search for lower electronic states, 2 runs (72 to 84 atoms): 23 to 29 s each on 16 vCPUs (AMD EPYC).", "RPBE single point on a slab, with a search for lower electronic states, 2 runs (72 to 84 atoms): 31 to 35 s each on 16 vCPUs (AMD EPYC).", "rev-vdW-DF2 force constants of an adsorbate by finite differences in the DFT code, 2 runs (84 atoms): 466 to 470 s each on 16 vCPUs (AMD EPYC)."]}